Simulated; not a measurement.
{"material": "amorphous Hf₀.₈La₀.₂O₁.₉ on Si", "family": "amorphous insulators on silicon, germanium and other cubic channels", "design": {"channel": "Si", "host": "Hf", "guest": "La", "share": 0.2, "nitrogen": 0}, "what": "one periodic stack of amorphous Hf₀.₈La₀.₂O₁.₉ and Si(001), with two interfaces", "formula": "Hf32La8O92Si88", "method": "A stack is periodic, with two abrupt interfaces on Si(001), and has no native oxide, interlayer, hydrogen or fixed charge. The insulator has just enough extra anions to take the electrons of the faces' cut bonds. The insulator was melted and quenched between the faces by the learned potential PET-MAD, with every mass set to 25 u, under restraints that keep the channel whole, its back bonds free of anions, the anions apart and the film unpolarised. Then r²SCAN relaxed it for up to about eight steps at one k-point, with the channel's inner planes held, and lined up the two sides by the potentials at their atoms. The insulator's edges are medians over 6 cells of the glass alone, which PET-MAD quenched and r²SCAN relaxed. They are from PBE0 with 1/ε∞ of exact exchange, in one snapshot of PET-MAD's zero-point and 300 K vibrations. The channel's edges are HSE06's at r²SCAN's lattice, with the valence edge raised as spin–orbit coupling raises r²SCAN's. The code is our DFT code, but for the channel's lattice and spin–orbit shift and the glass's ε∞, which are VASP's.", "check_against_measurements": {"summary": "This method failed its check, against internal photoemission from one group on 12 channels and photoemission from seven groups on silicon. Between channels, a change in the insulator's conduction edge over the channel's valence edge was 0.68 eV off (root mean square), where 0.5 was allowed and predicting no change gives 0.70. A change of insulator was 0.69 eV off for electrons, against 0.64, and 0.87 for holes, against 0.92. Without silica, both were about twice as far off as predicting no change. Against internal photoemission, the conduction edges of insulators other than silica lay 0.5 eV too low on silicon, on average, and 0.5 eV too high on germanium. Barriers for holes were 0.7 eV too high on average, and Al₂O₃'s and HfO₂'s on silicon 0.9 to 2.3 eV too high. Nine of the alloy channels weren't compared, SiGe among them. The channel's gap, which the barrier for electrons subtracts, is unchecked, as are the density, the permittivity and the bonds.", "properties": {}}, "caveats": ["The potential feels no long-range field, and it sets where the ions near the interface end up, and so the interface's dipole. Melting eight pairs again in r²SCAN moved their mean barriers by up to 0.7 eV, and the standard errors leave that out.", "A stack has a gap if r²SCAN gives it over 0.3 eV at its one k-point. The others are averaged in, and the mean is unsound if they are the majority.", "By our own rule, a cell is partly crystallised if its cations' strongest Bragg peak is over half a perfect crystal's. Glassy ones have 0.15 to 0.4 of it, and some lie between.", "The hybrid's gaps of these glasses can miss those of real films by about 2 eV either way. Silica's is 9.9 eV against a measured 8.9 (Afanas'ev and Stesmans, 2000)."], "against_photoemission": "This very pair wasn't compared. In the check's HfO₂ on Si, the insulator's conduction edge over the channel's valence edge is 0.65 eV below the median of 3 series of measurements (whose values span 0.1 eV), and the barrier for holes is 1.12 eV above the median of 6 series of measurements (whose values span 0.6 eV). In the check's Hf₀.₉Si₀.₁O₂ on Si, the insulator's conduction edge over the channel's valence edge is 0.25 eV below one group's measured value, and the barrier for holes is 0.63 eV above one group's measured value. This design may miss by another amount.", "this_stack": {"electron_barrier_ev": 1.685, "hole_barrier_ev": 3.432, "r2scan_gap_at_one_k_point_ev": 1.226}, "mean_of_all_stacks": {"electron_barrier_ev": 1.648, "hole_barrier_ev": 3.462, "percent_with_a_gap": 100.0}, "partly_crystallised": false, "strongest_bragg_peak_of_the_cations": 0.352, "mean_atom_of_the_channel_faces": {"bonds_to_insulator_anions": 2.0, "bonds_to_insulator_cations": 0.0, "bonds_along_the_face": 0.0, "share_with_under_four_bonds": 0.0}, "largest_force_left_ev_angstrom": 0.063, "quench_ps": 14.1, "structure_from_learned_potential": {"lattice_angstrom": [[10.88, 0.0, 0.0], [0.0, 10.88, 0.0], [0.0, 0.0, 30.975]], "sites_fractional": [["Si", 0.9583, 0.9932, 0.4412], ["Si", 0.2656, 0.2718, 0.439], ["Si", 0.0234, 0.533, 0.4454], ["Si", 0.2218, 0.7557, 0.4384], ["Si", 0.5314, 0.0205, 0.4372], ["Si", 0.7289, 0.2362, 0.436], ["Si", 0.4824, 0.4767, 0.4438], ["Si", 0.761, 0.7715, 0.4359], ["Si", 0.1228, 0.3843, 0.3984], ["Si", 0.3733, 0.1239, 0.3979], ["Si", 0.1079, 0.886, 0.3956], ["Si", 0.3744, 0.6321, 0.4015], ["Si", 0.6185, 0.378, 0.3952], ["Si", 0.8687, 0.1302, 0.3922], ["Si", 0.6259, 0.8785, 0.3909], ["Si", 0.8781, 0.6269, 0.3974], ["Si", 0.0023, 0.2551, 0.3524], ["Si", 0.248, 0.0002, 0.353], ["Si", 0.9979, 0.7506, 0.351], ["Si", 0.2524, 0.5057, 0.3536], ["Si", 0.4969, 0.2487, 0.3516], ["Si", 0.7515, 0.0019, 0.3485], ["Si", 0.4964, 0.7478, 0.3523], ["Si", 0.7511, 0.5005, 0.353], ["Si", 0.125, 0.125, 0.3073], ["Si", 0.375, 0.375, 0.3073], ["Si", 0.125, 0.625, 0.3073], ["Si", 0.375, 0.875, 0.3073], ["Si", 0.625, 0.125, 0.3073], ["Si", 0.875, 0.375, 0.3073], ["Si", 0.625, 0.625, 0.3073], ["Si", 0.875, 0.875, 0.3073], ["Si", 0.0, 0.0, 0.2634], ["Si", 0.25, 0.25, 0.2634], ["Si", 0.0, 0.5, 0.2634], ["Si", 0.25, 0.75, 0.2634], ["Si", 0.5, 0.0, 0.2634], ["Si", 0.75, 0.25, 0.2634], ["Si", 0.5, 0.5, 0.2634], ["Si", 0.75, 0.75, 0.2634], ["Si", 0.125, 0.375, 0.2195], ["Si", 0.375, 0.125, 0.2195], ["Si", 0.125, 0.875, 0.2195], ["Si", 0.375, 0.625, 0.2195], ["Si", 0.625, 0.375, 0.2195], ["Si", 0.875, 0.125, 0.2195], ["Si", 0.625, 0.875, 0.2195], ["Si", 0.875, 0.625, 0.2195], ["Si", 0.0, 0.25, 0.1756], ["Si", 0.25, 0.0, 0.1756], ["Si", 0.0, 0.75, 0.1756], ["Si", 0.25, 0.5, 0.1756], ["Si", 0.5, 0.25, 0.1756], ["Si", 0.75, 0.0, 0.1756], ["Si", 0.5, 0.75, 0.1756], ["Si", 0.75, 0.5, 0.1756], ["Si", 0.125, 0.125, 0.1317], ["Si", 0.375, 0.375, 0.1317], ["Si", 0.125, 0.625, 0.1317], ["Si", 0.375, 0.875, 0.1317], ["Si", 0.625, 0.125, 0.1317], ["Si", 0.875, 0.375, 0.1317], ["Si", 0.625, 0.625, 0.1317], ["Si", 0.875, 0.875, 0.1317], ["Si", 0.0018, 0.9941, 0.0865], ["Si", 0.2543, 0.2487, 0.0877], ["Si", 0.0015, 0.4984, 0.0865], ["Si", 0.2493, 0.7522, 0.0865], ["Si", 0.4997, 0.9963, 0.0891], ["Si", 0.7492, 0.2551, 0.0868], ["Si", 0.504, 0.4944, 0.0857], ["Si", 0.7531, 0.7496, 0.0876], ["Si", 0.1328, 0.3742, 0.0431], ["Si", 0.3795, 0.1192, 0.0446], ["Si", 0.12, 0.8659, 0.0383], ["Si", 0.3813, 0.6291, 0.0447], ["Si", 0.6308, 0.374, 0.0369], ["Si", 0.8754, 0.1254, 0.046], ["Si", 0.6213, 0.8713, 0.0456], ["Si", 0.8803, 0.6286, 0.0424], ["Si", 0.0202, 0.2274, 0.0027], ["Si", 0.2325, 0.0153, 0.0011], ["Si", 0.0234, 0.7113, 0.9911], ["Si", 0.2475, 0.5202, 0.001], ["Si", 0.5271, 0.2114, 0.9981], ["Si", 0.7359, 0.0092, 0.0058], ["Si", 0.5216, 0.731, 0.9982], ["Si", 0.7409, 0.5322, 0.9962], ["Hf", 0.2252, 0.7379, 0.8395], ["O", 0.975, 0.0607, 0.4869], ["Hf", 0.5831, 0.1591, 0.9005], ["O", 0.6258, 0.6267, 0.9855], ["Hf", 0.2803, 0.5922, 0.6521], ["O", 0.1357, 0.1311, 0.9912], ["O", 0.0509, 0.6612, 0.8451], ["O", 0.1552, 0.3474, 0.7774], ["O", 0.8934, 0.4141, 0.6838], ["O", 0.3624, 0.2546, 0.6093], ["O", 0.8219, 0.3828, 0.5648], ["Hf", 0.3691, 0.8787, 0.9085], ["O", 0.1502, 0.4404, 0.6448], ["Hf", 0.689, 0.2779, 0.5849], ["O", 0.2173, 0.9189, 0.8621], ["O", 0.1304, 0.6413, 0.4574], ["O", 0.5784, 0.1459, 0.6238], ["O", 0.7079, 0.3044, 0.915], ["Hf", 0.6831, 0.011, 0.6592], ["O", 0.0644, 0.5582, 0.715], ["O", 0.9804, 0.7165, 0.9403], ["Hf", 0.1152, 0.7328, 0.7276], ["O", 0.9486, 0.7841, 0.7486], ["O", 0.3881, 0.7043, 0.5271], ["La", 0.8437, 0.89, 0.9026], ["O", 0.6096, 0.693, 0.6836], ["Hf", 0.2666, 0.2007, 0.7484], ["O", 0.2956, 0.5592, 0.8368], ["O", 0.3685, 0.3028, 0.7909], ["O", 0.3937, 0.0787, 0.7444], ["O", 0.636, 0.1097, 0.9843], ["O", 0.2874, 0.9224, 0.5797], ["O", 0.5674, 0.3922, 0.7167], ["O", 0.5236, 0.9041, 0.5739], ["O", 0.5562, 0.2192, 0.8434], ["O", 0.3208, 0.6264, 0.7167], ["O", 0.3958, 0.1062, 0.5433], ["O", 0.3054, 0.4319, 0.5301], ["O", 0.3803, 0.3656, 0.4495], ["Hf", 0.7535, 0.306, 0.7058], ["O", 0.8734, 0.6886, 0.6655], ["O", 0.1679, 0.893, 0.7007], ["O", 0.9911, 0.9362, 0.6421], ["O", 0.2995, 0.5834, 0.5896], ["Hf", 0.3766, 0.5528, 0.8977], ["O", 0.3731, 0.3722, 0.881], ["O", 0.8984, 0.3966, 0.8759], ["O", 0.4948, 1.0, 0.898], ["O", 0.6951, 0.4197, 0.8302], ["La", 0.3847, 0.8881, 0.7256], ["O", 0.6966, 0.2637, 0.7679], ["O", 0.9586, 0.8957, 0.8313], ["O", 0.637, 0.1221, 0.4538], ["Hf", 0.2002, 0.2502, 0.6437], ["O", 0.5574, 0.5758, 0.882], ["O", 0.5188, 0.5299, 0.7875], ["O", 0.7694, 0.1308, 0.5565], ["O", 0.9813, 0.5007, 0.495], ["Hf", 0.0836, 0.0466, 0.8429], ["O", 0.0817, 0.805, 0.5797], ["O", 0.9295, 0.1847, 0.8374], ["O", 0.7276, 0.8664, 0.6244], ["O", 0.2531, 0.0627, 0.6429], ["La", 0.7775, 0.5797, 0.5324], ["Hf", 0.4907, 0.3433, 0.6526], ["Hf", 0.2861, 0.2579, 0.5427], ["Hf", 0.7682, 0.7492, 0.715], ["O", 0.8105, 0.5132, 0.9501], ["O", 0.1218, 0.6986, 0.6553], ["O", 0.425, 0.7763, 0.8482], ["Hf", 0.1724, 0.8849, 0.6313], ["O", 0.508, 0.9442, 0.4821], ["O", 0.1293, 0.6036, 0.9862], ["La", 0.9517, 0.2497, 0.5216], ["O", 0.7517, 0.0818, 0.8978], ["O", 0.5383, 0.5087, 0.4915], ["O", 0.2039, 0.2268, 0.4848], ["O", 0.465, 0.2332, 0.9506], ["O", 0.2814, 0.983, 0.9533], ["O", 0.4635, 0.7789, 0.9535], ["O", 0.3614, 0.768, 0.6444], ["O", 0.5165, 0.7498, 0.7601], ["Hf", 0.2367, 0.3762, 0.8356], ["Hf", 0.5701, 0.6979, 0.8199], ["O", 0.7166, 0.8015, 0.8375], ["O", 0.8346, 0.6229, 0.8697], ["Hf", 0.5497, 0.3413, 0.7958], ["Hf", 0.4506, 0.5383, 0.5495], ["Hf", 0.9884, 0.5432, 0.6515], ["O", 0.3386, 0.2883, 0.6898], ["O", 0.7952, 0.1473, 0.6786], ["Hf", 0.5437, 0.7708, 0.6235], ["O", 0.8103, 0.9271, 0.9723], ["O", 0.4522, 0.5178, 0.6566], ["Hf", 0.9962, 0.5599, 0.8969], ["O", 0.8528, 0.8861, 0.4529], ["O", 0.1351, 0.2426, 0.579], ["La", 0.7146, 0.9444, 0.5247], ["O", 0.7472, 0.9286, 0.7138], ["O", 0.9543, 0.6008, 0.591], ["O", 0.2189, 0.7766, 0.7768], ["O", 0.9294, 0.4644, 0.7833], ["Hf", 0.9122, 0.7919, 0.6082], ["O", 0.1318, 0.083, 0.7771], ["O", 0.3207, 0.4749, 0.9575], ["O", 0.7957, 0.3021, 0.4758], ["Hf", 0.3781, 0.8829, 0.5249], ["Hf", 0.0271, 0.3877, 0.7361], ["La", 0.9804, 0.0428, 0.721], ["O", 0.5098, 0.947, 0.6606], ["Hf", 0.8435, 0.3241, 0.8081], ["Hf", 0.8791, 0.7312, 0.8143], ["O", 0.1102, 0.221, 0.7009], ["Hf", 0.4144, 0.054, 0.606], ["O", 0.2666, 0.703, 0.9052], ["O", 0.5393, 0.3814, 0.5769], ["O", 0.9834, 0.2745, 0.9546], ["La", 0.2454, 0.2632, 0.9309], ["O", 0.6788, 0.3454, 0.6464], ["O", 0.5898, 0.6408, 0.5812], ["Hf", 0.886, 0.2108, 0.9019], ["O", 0.8307, 0.7882, 0.5513], ["O", 0.2459, 0.842, 0.4808], ["O", 0.9073, 0.2475, 0.7473], ["O", 0.1876, 0.2053, 0.8611], ["Hf", 0.7191, 0.4764, 0.8917], ["O", 0.7484, 0.6642, 0.7706], ["O", 0.7026, 0.7224, 0.4802], ["O", 0.1389, 0.4448, 0.8909], ["Hf", 0.498, 0.5828, 0.7249], ["O", 0.997, 0.0561, 0.9022], ["La", 0.1479, 0.6358, 0.5407]]}, "structure_after_r2scan": {"lattice_angstrom": [[10.88, 0.0, 0.0], [0.0, 10.88, 0.0], [0.0, 0.0, 30.975]], "sites_fractional": [["Si", 0.9582, 0.9927, 0.4407], ["Si", 0.266, 0.2725, 0.4398], ["Si", 0.025, 0.5322, 0.4443], ["Si", 0.2234, 0.7544, 0.4378], ["Si", 0.5345, 0.0214, 0.4373], ["Si", 0.7316, 0.2365, 0.4362], ["Si", 0.4819, 0.4768, 0.4425], ["Si", 0.7621, 0.7699, 0.4349], ["Si", 0.1237, 0.3831, 0.3983], ["Si", 0.3736, 0.1237, 0.3988], ["Si", 0.1096, 0.8865, 0.3961], ["Si", 0.3751, 0.632, 0.401], ["Si", 0.6196, 0.3777, 0.3954], ["Si", 0.8698, 0.1306, 0.3922], ["Si", 0.6258, 0.8781, 0.391], ["Si", 0.8786, 0.6256, 0.3969], ["Si", 0.0028, 0.2547, 0.3521], ["Si", 0.249, 0.0006, 0.3528], ["Si", 0.9989, 0.7512, 0.351], ["Si", 0.2526, 0.5055, 0.3533], ["Si", 0.4972, 0.2484, 0.3518], ["Si", 0.7518, 0.0017, 0.3486], ["Si", 0.4968, 0.7481, 0.3518], ["Si", 0.7511, 0.4998, 0.3525], ["Si", 0.125, 0.125, 0.3073], ["Si", 0.375, 0.375, 0.3073], ["Si", 0.125, 0.625, 0.3073], ["Si", 0.375, 0.875, 0.3073], ["Si", 0.625, 0.125, 0.3073], ["Si", 0.875, 0.375, 0.3073], ["Si", 0.625, 0.625, 0.3073], ["Si", 0.875, 0.875, 0.3073], ["Si", 0.0, 0.0, 0.2634], ["Si", 0.25, 0.25, 0.2634], ["Si", 0.0, 0.5, 0.2634], ["Si", 0.25, 0.75, 0.2634], ["Si", 0.5, 0.0, 0.2634], ["Si", 0.75, 0.25, 0.2634], ["Si", 0.5, 0.5, 0.2634], ["Si", 0.75, 0.75, 0.2634], ["Si", 0.125, 0.375, 0.2195], ["Si", 0.375, 0.125, 0.2195], ["Si", 0.125, 0.875, 0.2195], ["Si", 0.375, 0.625, 0.2195], ["Si", 0.625, 0.375, 0.2195], ["Si", 0.875, 0.125, 0.2195], ["Si", 0.625, 0.875, 0.2195], ["Si", 0.875, 0.625, 0.2195], ["Si", 0.0, 0.25, 0.1756], ["Si", 0.25, 0.0, 0.1756], ["Si", 0.0, 0.75, 0.1756], ["Si", 0.25, 0.5, 0.1756], ["Si", 0.5, 0.25, 0.1756], ["Si", 0.75, 0.0, 0.1756], ["Si", 0.5, 0.75, 0.1756], ["Si", 0.75, 0.5, 0.1756], ["Si", 0.125, 0.125, 0.1317], ["Si", 0.375, 0.375, 0.1317], ["Si", 0.125, 0.625, 0.1317], ["Si", 0.375, 0.875, 0.1317], ["Si", 0.625, 0.125, 0.1317], ["Si", 0.875, 0.375, 0.1317], ["Si", 0.625, 0.625, 0.1317], ["Si", 0.875, 0.875, 0.1317], ["Si", 0.0024, 0.993, 0.0866], ["Si", 0.2545, 0.2476, 0.0879], ["Si", 0.0015, 0.4983, 0.0868], ["Si", 0.2494, 0.7512, 0.0867], ["Si", 0.5001, 0.9956, 0.0894], ["Si", 0.7498, 0.2537, 0.0869], ["Si", 0.5041, 0.4938, 0.0859], ["Si", 0.7534, 0.7489, 0.0878], ["Si", 0.1308, 0.372, 0.0436], ["Si", 0.3791, 0.1177, 0.0447], ["Si", 0.1198, 0.8631, 0.038], ["Si", 0.3796, 0.6269, 0.0449], ["Si", 0.6296, 0.3719, 0.0371], ["Si", 0.8744, 0.1228, 0.0461], ["Si", 0.6204, 0.8694, 0.0462], ["Si", 0.8792, 0.6266, 0.0424], ["Si", 0.0193, 0.2251, 0.0035], ["Si", 0.2324, 0.0136, 0.0019], ["Si", 0.0231, 0.7073, 0.9916], ["Si", 0.2455, 0.5157, 0.0018], ["Si", 0.5278, 0.2085, 0.9985], ["Si", 0.7355, 0.0056, 0.0062], ["Si", 0.5203, 0.7297, 0.9991], ["Si", 0.7383, 0.5304, 0.997], ["Hf", 0.226, 0.7314, 0.8401], ["O", 0.9699, 0.0569, 0.4876], ["Hf", 0.5841, 0.1544, 0.9003], ["O", 0.6241, 0.6258, 0.9857], ["Hf", 0.2892, 0.5901, 0.6521], ["O", 0.1349, 0.129, 0.9921], ["O", 0.0528, 0.6546, 0.8453], ["O", 0.1611, 0.3425, 0.7778], ["O", 0.9017, 0.4092, 0.6838], ["O", 0.3661, 0.2596, 0.6103], ["O", 0.8284, 0.3807, 0.5655], ["Hf", 0.3666, 0.8772, 0.9093], ["O", 0.1592, 0.4377, 0.6474], ["Hf", 0.6935, 0.2794, 0.5858], ["O", 0.2157, 0.9121, 0.8631], ["O", 0.1321, 0.6402, 0.4566], ["O", 0.5781, 0.1501, 0.6268], ["O", 0.7087, 0.2997, 0.9147], ["Hf", 0.6907, 0.0092, 0.6577], ["O", 0.0664, 0.5576, 0.7167], ["O", 0.9798, 0.7134, 0.9406], ["Hf", 0.1206, 0.7321, 0.7277], ["O", 0.9547, 0.7907, 0.7469], ["O", 0.3939, 0.7038, 0.5274], ["La", 0.8442, 0.8833, 0.903], ["O", 0.6138, 0.6905, 0.6834], ["Hf", 0.2689, 0.1924, 0.7498], ["O", 0.2982, 0.5532, 0.8378], ["O", 0.3729, 0.2943, 0.792], ["O", 0.3938, 0.0686, 0.7467], ["O", 0.6361, 0.1067, 0.9844], ["O", 0.2945, 0.9205, 0.5796], ["O", 0.5701, 0.384, 0.7189], ["O", 0.5303, 0.905, 0.5735], ["O", 0.5631, 0.2142, 0.8428], ["O", 0.3299, 0.6287, 0.7167], ["O", 0.3979, 0.1089, 0.5438], ["O", 0.3043, 0.4371, 0.5297], ["O", 0.3812, 0.3655, 0.4506], ["Hf", 0.7615, 0.3024, 0.7057], ["O", 0.8794, 0.6842, 0.6649], ["O", 0.178, 0.8898, 0.7003], ["O", 0.9977, 0.9311, 0.6421], ["O", 0.3086, 0.5812, 0.5901], ["Hf", 0.3764, 0.5459, 0.8992], ["O", 0.3758, 0.3654, 0.8821], ["O", 0.8998, 0.3912, 0.8765], ["O", 0.4899, 0.999, 0.8971], ["O", 0.6984, 0.4153, 0.8298], ["La", 0.3949, 0.8809, 0.7246], ["O", 0.7026, 0.2573, 0.7677], ["O", 0.9598, 0.889, 0.8315], ["O", 0.6405, 0.1217, 0.4542], ["Hf", 0.2044, 0.247, 0.6444], ["O", 0.5576, 0.5699, 0.8824], ["O", 0.5214, 0.5251, 0.7879], ["O", 0.7704, 0.1264, 0.5597], ["O", 0.9846, 0.4997, 0.4944], ["Hf", 0.0833, 0.0399, 0.8438], ["O", 0.0907, 0.8003, 0.5795], ["O", 0.9306, 0.1783, 0.8379], ["O", 0.7342, 0.8619, 0.624], ["O", 0.2582, 0.0612, 0.6419], ["La", 0.7832, 0.5757, 0.5308], ["Hf", 0.4944, 0.3325, 0.6569], ["Hf", 0.2904, 0.2626, 0.5438], ["Hf", 0.7751, 0.748, 0.7136], ["O", 0.8066, 0.5098, 0.9505], ["O", 0.1288, 0.6942, 0.6557], ["O", 0.4253, 0.7737, 0.8484], ["Hf", 0.1804, 0.8813, 0.6308], ["O", 0.5125, 0.9449, 0.4823], ["O", 0.1282, 0.5986, 0.9854], ["La", 0.9565, 0.2463, 0.5221], ["O", 0.7511, 0.0754, 0.898], ["O", 0.5399, 0.5115, 0.4897], ["O", 0.2046, 0.2301, 0.4862], ["O", 0.4669, 0.23, 0.9506], ["O", 0.2806, 0.986, 0.9532], ["O", 0.4629, 0.7798, 0.9544], ["O", 0.3687, 0.7667, 0.6439], ["O", 0.5252, 0.744, 0.7607], ["Hf", 0.2415, 0.3688, 0.8364], ["Hf", 0.5672, 0.6918, 0.8215], ["O", 0.7177, 0.7913, 0.8366], ["O", 0.8371, 0.6173, 0.8696], ["Hf", 0.5548, 0.3355, 0.7951], ["Hf", 0.4573, 0.5369, 0.5484], ["Hf", 0.9963, 0.5395, 0.6519], ["O", 0.3434, 0.2755, 0.6923], ["O", 0.8025, 0.1458, 0.6778], ["Hf", 0.5515, 0.7699, 0.6225], ["O", 0.807, 0.9217, 0.9723], ["O", 0.4559, 0.5074, 0.6583], ["Hf", 0.9982, 0.5544, 0.8974], ["O", 0.8533, 0.8848, 0.4518], ["O", 0.1391, 0.2446, 0.5796], ["La", 0.7236, 0.9442, 0.5235], ["O", 0.7513, 0.9279, 0.7124], ["O", 0.9639, 0.5966, 0.5911], ["O", 0.2222, 0.7708, 0.7776], ["O", 0.9355, 0.4586, 0.7846], ["Hf", 0.921, 0.7861, 0.6074], ["O", 0.1298, 0.0769, 0.778], ["O", 0.3197, 0.468, 0.9587], ["O", 0.7996, 0.3002, 0.4765], ["Hf", 0.3826, 0.8815, 0.5243], ["Hf", 0.0329, 0.3851, 0.737], ["La", 0.983, 0.0362, 0.7212], ["O", 0.5182, 0.9449, 0.6602], ["Hf", 0.847, 0.3182, 0.8083], ["Hf", 0.8811, 0.724, 0.8139], ["O", 0.1144, 0.2156, 0.7013], ["Hf", 0.4191, 0.0544, 0.6052], ["O", 0.2691, 0.6979, 0.9056], ["O", 0.5473, 0.3762, 0.5705], ["O", 0.9831, 0.2694, 0.9548], ["La", 0.2467, 0.2555, 0.932], ["O", 0.6822, 0.3479, 0.6473], ["O", 0.5948, 0.6375, 0.581], ["Hf", 0.8854, 0.2049, 0.9025], ["O", 0.8371, 0.7844, 0.551], ["O", 0.2491, 0.837, 0.4811], ["O", 0.913, 0.2444, 0.7476], ["O", 0.189, 0.1991, 0.8619], ["Hf", 0.7203, 0.4715, 0.8917], ["O", 0.7613, 0.6564, 0.7676], ["O", 0.7078, 0.7201, 0.48], ["O", 0.1416, 0.4403, 0.8911], ["Hf", 0.5047, 0.5789, 0.7253], ["O", 0.9966, 0.05, 0.9027], ["La", 0.1561, 0.6298, 0.5396]]}, "definitions": "The barrier for holes is the channel's valence edge less the insulator's, and that for electrons is the insulator's conduction edge less the channel's. By our own rule, the glass's valence edge passes over one filled level for every 20 anions, which in oxides usually puts it 0.2 to 0.7 eV under the highest, and with nitrogen can put it further. Its conduction edge passes over up to as many empty levels that are spread over fewer than ten atoms.", "run_times": ["r²SCAN and HSE06 on the channel's crystal in our DFT code (8 atoms): 26 s on 16 vCPUs (Intel Xeon).", "melt, quench and vibrations of the glass with PET-MAD, 6 runs (87 atoms): 775 to 842 s each on 4 vCPUs (Intel Xeon).", "r²SCAN relaxation of the glass in our DFT code, 6 runs (87 atoms): 113 to 552 s each on 16 vCPUs (AMD EPYC, Intel Xeon).", "levels of the glass in our DFT code, once with HSE06 and twice with dielectric-dependent PBE0, 6 runs (87 atoms): 281 to 565 s each on 16 vCPUs (AMD EPYC).", "melt and quench of the insulator on the channel with PET-MAD, 10 runs (220 atoms): 549 to 1,159 s each on 16 vCPUs (AMD EPYC).", "r²SCAN relaxation of the stack in our DFT code, 10 runs (220 atoms): 213 to 543 s each on 16 vCPUs (AMD EPYC, Intel Xeon)."]}